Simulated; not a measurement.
{"formula": "SrMnP2O7", "space_group": "P2_1/c", "property": "magnetic ground state among collinear orders", "method": {"name": "r²SCAN+U (U = 1.7 eV on Mn)", "program": "dft", "known_error": "On oxides and halides with a U in our tests, it told rightly whether a magnet has a net moment or is an antiferromagnet in 158 of 184, missed measured ordered moments by 0.3 μB on average, and gave an order to 10 of 11 that really have none. Its competing phases and elements may have used any of our builds. Put on one zero, their energies agreed within 0.13 meV per atom in nine of ten, but about one magnetic run in fifty ended in another state."}, "notes": ["The moments are spins alone, and a site's is that within a sphere whose radius is about 0.4 of its atom's shortest bond.", "In our tests on oxides of divalent Mn or Ni, the gap in r²SCAN with a U was mostly too narrow, by up to 1.8 eV."], "caution": "Some of these results are doubtful; see the notes after them.", "structure": {"cell": {"a": 5.389, "b": 8.413, "c": 13.901, "beta": 113.06}, "sites": [["Sr", "4e", 0.0607, 0.1666, 0.2747], ["Mn", "4e", 0.4252, 0.1474, 0.6019], ["P", "4e", 0.212, 0.7065, 0.022], ["P", "4e", 0.4127, 0.5336, 0.6686], ["O", "4e", 0.0527, 0.1701, 0.4672], ["O", "4e", 0.201, 0.6963, 0.9111], ["O", "4e", 0.2881, 0.6108, 0.5537], ["O", "4e", 0.2851, 0.0592, 0.7868], ["O", "4e", 0.2792, 0.6147, 0.7346], ["O", "4e", 0.3295, 0.1395, 0.1539], ["O", "4e", 0.4442, 0.6059, 0.097]], "relaxed_in": "r²SCAN+U (U = 1.7 eV on Mn)", "starting_structure": "a calculated one from the Materials Project"}, "values": {"magnetic_order": "antiferromagnetic", "kind_of_order_is_decided_in_this_method": true, "net_moment_μB_per_formula_unit": 0.0, "site_moments_μB": {"Mn": [4.17, -4.17]}, "list_of_orders": [{"order": "the ground state's order (spins opposed in none of the Mn–Mn pairs at 4.08 Å, all at 5.00 Å and all at 5.72 Å)", "energy_meV_per_magnetic_atom": -1.2}, {"order": "spins opposed in none of the Mn–Mn pairs at 4.08 Å, all at 5.00 Å and half at 5.72 Å", "energy_meV_per_magnetic_atom": -1.0}, {"order": "spins opposed in all of the Mn–Mn pairs at 4.08 Å, none at 5.00 Å and all at 5.72 Å", "energy_meV_per_magnetic_atom": -0.9}, {"order": "spins opposed in none of the Mn–Mn pairs at 4.08 Å, all at 5.00 Å and none at 5.72 Å", "energy_meV_per_magnetic_atom": -0.8}, {"order": "parallel spins", "energy_meV_per_magnetic_atom": 0}]}, "ground_state": {"method": "r²SCAN+U", "program": "dft", "energy_above_hull_meV_per_atom": 0}, "notes_on_the_results": {"notes": ["By their coarse meshes of k-points, the list's energies can be several meV off.", "Spins are parallel out to 4.08 Å, and opposed in all of the Mn–Mn pairs at 5.00 Å and in all at 5.39 Å. The spins form (1 0 −2) layers 2.2 to 2.8 Å apart, two up and two down.", "This is the lowest state found from 13 collinear starts. The list's distances and energies, per Mn, are from rougher runs with fewer k-points, on the structure relaxed from parallel spins. With the full k-points, and relaxed only where that promised a gain, this state lies 1.2 meV per Mn below parallel spins. Relaxing this order promised next to no gain, so its structure is the one to which the parallel start relaxed. The list leaves out further states, from −0.7 up."]}}